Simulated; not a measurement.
{"formula": "TlPbVO5", "space_group": "C2/c", "property": "band gap", "method": {"name": "HSE06, without phonons or spin–orbit coupling, but for the values that name the coupling", "program": "dft", "known_error": "In our tests on 25 oxides of early transition metals to which it gave 2 to 4 eV, HSE06 missed the measured gap, mostly an edge of absorption, by 0.4 eV on average, and was usually too wide."}, "notes": ["HSE06's band edges were sought on its k-mesh, at points where the ground state's bands lie at or near their edges, and where its own levels pointed to a narrower gap. So a place that symmetry doesn't fix is usually taken from those bands, and is only rough.", "The change that spin–orbit coupling makes to the gap is from HSE06 made self-consistent with it.", "Coordinates of k are in the reciprocal axes of the conventional cell."], "values": {"band_gap_eV": 3.06, "gap_type": "indirect", "valence_top_at": "near k = (0.47, 0.04, −0.54)", "conduction_bottom_at": "zone-boundary point k = (0, 1, 0)", "least_direct_gap_eV": 3.3, "least_direct_gap_at": "zone-boundary point k = (0, 1, 0)", "band_gap_with_spin_orbit_eV": 3.01, "least_direct_gap_with_spin_orbit_eV": 3.25}, "structure": {"cell": {"a": 7.191, "b": 9.999, "c": 7.254, "beta": 112.95}, "sites": [["Tl", "4a", 0, 0, 0], ["Pb", "4e", 0, 0.3241, 0.25], ["V", "4e", 0, 0.6797, 0.25], ["O", "4e", 0, 0.0956, 0.25], ["O", "8f", 0.1171, 0.2215, 0.6288], ["O", "8f", 0.1669, 0.4213, 0.9246]], "relaxed_in": "r²SCAN", "starting_structure": "a calculated one from the Alexandria database"}, "ground_state": {"method": "r²SCAN", "program": "dft", "energy_above_hull_meV_per_atom": 0, "band_gap_eV": 2.23, "band_gap_with_spin_orbit_eV": 2.2, "magnetic_order": "none"}, "run_times": {"this_property": ["HSE06 single point with band energies, 2 runs (16 atoms): 20 s (3×3×3 k-mesh, bands at 2 k-points) and 29 s (45 k-points, bands at 7 k-points) on 16 vCPUs (Intel Xeon).", "HSE06+SOC single point with band energies (16 atoms, 3×3×3 k-mesh, bands at 2 k-points): 2.8 min on 16 vCPUs (Intel Xeon).", "Together these used 58 vCPU-minutes."]}}